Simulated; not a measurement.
{"series": "dissociative adsorption, as the site's atoms change (reaction: Si₂H₆(g) → Si₂H₅* + H*; crystal: Si₀.₇₅Ge₀.₂₅; face: (001)-2×1; cover of the other sites: none; site: the two atoms of one dimer; strain: that of growth on Si)", "what_changes": "the site's atoms", "about": "These values are gathered from the members' own records, and the series may have further members that aren't given here. A pair of members is compared in the methods that have both. The methods disagree on it if two put it in opposite orders, each by more than any stated margin, and it's otherwise too close to tell if one is within that margin. Signs are counted likewise. A percentage is null where the mean size is within the margin. Agreement between methods doesn't show that they're right.", "quantities": [{"quantity": "the barrier from the lowest earlier minimum on the surface to the saddle, in eV", "methods_and_checks": ["Plane-wave PAW DFT on slabs in the DFT code, with no zero-point terms. A learned potential proposed the structures, r²SCAN+rVV10 converged them, and any other method is a single point on those. This sort of step missed our check against measurements. Against 3 measured activation energies of hydrides' and HCl's sticking on Si(001) and Ge(001), with zero-point terms added and the lowest of our mechanisms for each, r²SCAN+rVV10 was off by 0.33 eV on average (98% of their mean size), and too low in each. On the same structures the error was 0.26 eV (77%) in HSE06-D3(BJ), 0.21 eV (62%) in rev-vdW-DF2, 0.19 eV (57%) in RPBE. An apparent activation energy of sticking is only a rough measure of the saddle's energy from the gas. RPBE has no dispersion term, so can put a state that dispersion binds, as it does a large adsorbed molecule, far too high. The methods' agreement is therefore also counted without it."], "members": [{"member": "at the two atoms of one dimer (bare Ge and bare Ge)", "r²SCAN+rVV10": 0.5, "HSE06-D3(BJ)": 0.6, "rev-vdW-DF2": 0.61, "RPBE": 0.72}, {"member": "at the two atoms of one dimer (bare Si and bare Ge)", "note": "Its own record lists a doubt.", "r²SCAN+rVV10": 0.28, "HSE06-D3(BJ)": 0.35, "rev-vdW-DF2": 0.38, "RPBE": 0.32}, {"member": "at the two atoms of one dimer (bare Si and bare Si)", "r²SCAN+rVV10": 0.18, "HSE06-D3(BJ)": 0.24, "rev-vdW-DF2": 0.25, "RPBE": 0.15}], "agreement": {"margin": 0.03, "all methods but RPBE": {"on_each_member's_sign": {"agree": 3, "disagree": 0}, "on_each_pair's_order": {"agree": 3, "disagree": 0}}, "all methods": {"on_each_member's_sign": {"agree": 3, "disagree": 0}, "on_each_pair's_order": {"agree": 3, "disagree": 0}}, "HSE06-D3(BJ) against r²SCAN+rVV10": {"on_each_member's_sign": {"agree": 3, "disagree": 0}, "on_each_pair's_order": {"agree": 3, "disagree": 0}, "mean_difference": 0.0767, "mean_absolute_difference_as_percent_of_the_mean_size": 24.0, "mean_absolute_difference_in_changes_between_members_as_percent_of_their_mean_size": 12.5}, "rev-vdW-DF2 against r²SCAN+rVV10": {"on_each_member's_sign": {"agree": 3, "disagree": 0}, "on_each_pair's_order": {"agree": 3, "disagree": 0}, "mean_difference": 0.0933, "mean_absolute_difference_as_percent_of_the_mean_size": 29.2, "mean_absolute_difference_in_changes_between_members_as_percent_of_their_mean_size": 12.5}, "RPBE against r²SCAN+rVV10": {"on_each_member's_sign": {"agree": 3, "disagree": 0}, "on_each_pair's_order": {"agree": 3, "disagree": 0}, "mean_difference": 0.0767, "mean_absolute_difference_as_percent_of_the_mean_size": 30.2, "mean_absolute_difference_in_changes_between_members_as_percent_of_their_mean_size": 78.1}}}, {"quantity": "the largest rise on the whole way from the reactants to the products, any desorption included, in eV", "methods_and_checks": ["Plane-wave PAW DFT on slabs in the DFT code, with no zero-point terms. A learned potential proposed the structures, r²SCAN+rVV10 converged them, and any other method is a single point on those. This sort of step missed our check against measurements. Against 3 measured activation energies of hydrides' and HCl's sticking on Si(001) and Ge(001), with zero-point terms added and the lowest of our mechanisms for each, r²SCAN+rVV10 was off by 0.33 eV on average (98% of their mean size), and too low in each. On the same structures the error was 0.26 eV (77%) in HSE06-D3(BJ), 0.21 eV (62%) in rev-vdW-DF2, 0.19 eV (57%) in RPBE. An apparent activation energy of sticking is only a rough measure of the saddle's energy from the gas. RPBE has no dispersion term, so can put a state that dispersion binds, as it does a large adsorbed molecule, far too high. The methods' agreement is therefore also counted without it."], "members": [{"member": "at the two atoms of one dimer (bare Ge and bare Ge)", "r²SCAN+rVV10": 0.5, "HSE06-D3(BJ)": 0.6, "rev-vdW-DF2": 0.61, "RPBE": 0.83}, {"member": "at the two atoms of one dimer (bare Si and bare Ge)", "note": "Its own record lists a doubt.", "r²SCAN+rVV10": 0.28, "HSE06-D3(BJ)": 0.35, "rev-vdW-DF2": 0.38, "RPBE": 0.46}, {"member": "at the two atoms of one dimer (bare Si and bare Si)", "r²SCAN+rVV10": 0.18, "HSE06-D3(BJ)": 0.24, "rev-vdW-DF2": 0.25, "RPBE": 0.36}], "agreement": {"margin": 0.03, "all methods but RPBE": {"on_each_member's_sign": {"agree": 3, "disagree": 0}, "on_each_pair's_order": {"agree": 3, "disagree": 0}}, "all methods": {"on_each_member's_sign": {"agree": 3, "disagree": 0}, "on_each_pair's_order": {"agree": 3, "disagree": 0}}, "HSE06-D3(BJ) against r²SCAN+rVV10": {"on_each_member's_sign": {"agree": 3, "disagree": 0}, "on_each_pair's_order": {"agree": 3, "disagree": 0}, "mean_difference": 0.0767, "mean_absolute_difference_as_percent_of_the_mean_size": 24.0, "mean_absolute_difference_in_changes_between_members_as_percent_of_their_mean_size": 12.5}, "rev-vdW-DF2 against r²SCAN+rVV10": {"on_each_member's_sign": {"agree": 3, "disagree": 0}, "on_each_pair's_order": {"agree": 3, "disagree": 0}, "mean_difference": 0.0933, "mean_absolute_difference_as_percent_of_the_mean_size": 29.2, "mean_absolute_difference_in_changes_between_members_as_percent_of_their_mean_size": 12.5}, "RPBE against r²SCAN+rVV10": {"on_each_member's_sign": {"agree": 3, "disagree": 0}, "on_each_pair's_order": {"agree": 3, "disagree": 0}, "mean_difference": 0.23, "mean_absolute_difference_as_percent_of_the_mean_size": 71.9, "mean_absolute_difference_in_changes_between_members_as_percent_of_their_mean_size": 46.9}}}, {"quantity": "the saddle's energy from the gas, in eV", "methods_and_checks": ["Plane-wave PAW DFT on slabs in the DFT code, with no zero-point terms. A learned potential proposed the structures, r²SCAN+rVV10 converged them, and any other method is a single point on those. This sort of step missed our check against measurements. Against 3 measured activation energies of hydrides' and HCl's sticking on Si(001) and Ge(001), with zero-point terms added and the lowest of our mechanisms for each, r²SCAN+rVV10 was off by 0.33 eV on average (98% of their mean size), and too low in each. On the same structures the error was 0.26 eV (77%) in HSE06-D3(BJ), 0.21 eV (62%) in rev-vdW-DF2, 0.19 eV (57%) in RPBE. An apparent activation energy of sticking is only a rough measure of the saddle's energy from the gas. RPBE has no dispersion term, so can put a state that dispersion binds, as it does a large adsorbed molecule, far too high. The methods' agreement is therefore also counted without it."], "members": [{"member": "at the two atoms of one dimer (bare Ge and bare Ge)", "r²SCAN+rVV10": -0.09, "HSE06-D3(BJ)": -0.15, "rev-vdW-DF2": 0.12, "RPBE": 0.83}, {"member": "at the two atoms of one dimer (bare Si and bare Ge)", "note": "Its own record lists a doubt.", "r²SCAN+rVV10": -0.36, "HSE06-D3(BJ)": -0.48, "rev-vdW-DF2": -0.21, "RPBE": 0.46}, {"member": "at the two atoms of one dimer (bare Si and bare Si)", "r²SCAN+rVV10": -0.42, "HSE06-D3(BJ)": -0.57, "rev-vdW-DF2": -0.3, "RPBE": 0.36}], "agreement": {"margin": 0.03, "all methods but RPBE": {"on_each_member's_sign": {"agree": 2, "disagree": 1}, "on_each_pair's_order": {"agree": 3, "disagree": 0}}, "all methods": {"on_each_member's_sign": {"agree": 0, "disagree": 3}, "on_each_pair's_order": {"agree": 3, "disagree": 0}}, "HSE06-D3(BJ) against r²SCAN+rVV10": {"on_each_member's_sign": {"agree": 3, "disagree": 0}, "on_each_pair's_order": {"agree": 3, "disagree": 0}, "mean_difference": -0.11, "mean_absolute_difference_as_percent_of_the_mean_size": 37.9, "mean_absolute_difference_in_changes_between_members_as_percent_of_their_mean_size": 27.3}, "rev-vdW-DF2 against r²SCAN+rVV10": {"on_each_member's_sign": {"agree": 2, "disagree": 1}, "on_each_pair's_order": {"agree": 3, "disagree": 0}, "mean_difference": 0.16, "mean_absolute_difference_as_percent_of_the_mean_size": 55.2, "mean_absolute_difference_in_changes_between_members_as_percent_of_their_mean_size": 27.3}, "RPBE against r²SCAN+rVV10": {"on_each_member's_sign": {"agree": 0, "disagree": 3}, "on_each_pair's_order": {"agree": 3, "disagree": 0}, "mean_difference": 0.84, "mean_absolute_difference_as_percent_of_the_mean_size": 289.7, "mean_absolute_difference_in_changes_between_members_as_percent_of_their_mean_size": 42.4}}}, {"quantity": "the adsorption energy, in eV", "methods_and_checks": ["Plane-wave PAW DFT on slabs in the DFT code, with no zero-point terms. A learned potential proposed the structures, r²SCAN+rVV10 converged them, and any other method is a single point on those. This sort of step missed our check against measurements. Against 3 measured activation energies of hydrides' and HCl's sticking on Si(001) and Ge(001), with zero-point terms added and the lowest of our mechanisms for each, r²SCAN+rVV10 was off by 0.33 eV on average (98% of their mean size), and too low in each. On the same structures the error was 0.26 eV (77%) in HSE06-D3(BJ), 0.21 eV (62%) in rev-vdW-DF2, 0.19 eV (57%) in RPBE. An apparent activation energy of sticking is only a rough measure of the saddle's energy from the gas. RPBE has no dispersion term, so can put a state that dispersion binds, as it does a large adsorbed molecule, far too high. The methods' agreement is therefore also counted without it."], "members": [{"member": "at the two atoms of one dimer (bare Ge and bare Ge)", "r²SCAN+rVV10": -0.59, "HSE06-D3(BJ)": -0.75, "rev-vdW-DF2": -0.5, "RPBE": 0.11}, {"member": "at the two atoms of one dimer (bare Si and bare Ge)", "note": "Its own record lists a doubt.", "r²SCAN+rVV10": -0.64, "HSE06-D3(BJ)": -0.83, "rev-vdW-DF2": -0.59, "RPBE": 0.15}, {"member": "at the two atoms of one dimer (bare Si and bare Si)", "r²SCAN+rVV10": -0.6, "HSE06-D3(BJ)": -0.81, "rev-vdW-DF2": -0.55, "RPBE": 0.21}], "agreement": {"margin": 0.03, "all methods but RPBE": {"on_each_member's_sign": {"agree": 3, "disagree": 0}, "on_each_pair's_order": {"agree": 1, "disagree": 0, "too_close_to_tell": 2}}, "all methods": {"on_each_member's_sign": {"agree": 0, "disagree": 3}, "on_each_pair's_order": {"agree": 0, "disagree": 2, "too_close_to_tell": 1}}, "HSE06-D3(BJ) against r²SCAN+rVV10": {"on_each_member's_sign": {"agree": 3, "disagree": 0}, "on_each_pair's_order": {"agree": 1, "disagree": 0, "too_close_to_tell": 2}, "mean_difference": -0.187, "mean_absolute_difference_as_percent_of_the_mean_size": 30.6, "mean_absolute_difference_in_changes_between_members_as_percent_of_their_mean_size": 100.0}, "rev-vdW-DF2 against r²SCAN+rVV10": {"on_each_member's_sign": {"agree": 3, "disagree": 0}, "on_each_pair's_order": {"agree": 2, "disagree": 0, "too_close_to_tell": 1}, "mean_difference": 0.0633, "mean_absolute_difference_as_percent_of_the_mean_size": 10.4, "mean_absolute_difference_in_changes_between_members_as_percent_of_their_mean_size": 80.0}, "RPBE against r²SCAN+rVV10": {"on_each_member's_sign": {"agree": 0, "disagree": 3}, "on_each_pair's_order": {"agree": 1, "disagree": 1, "too_close_to_tell": 1}, "mean_difference": 0.767, "mean_absolute_difference_as_percent_of_the_mean_size": 125.7, "mean_absolute_difference_in_changes_between_members_as_percent_of_their_mean_size": 220.0}}}, {"quantity": "the reaction energy, in eV", "methods_and_checks": ["Plane-wave PAW DFT on slabs in the DFT code, with no zero-point terms. A learned potential proposed the structures, r²SCAN+rVV10 converged them, and any other method is a single point on those. This sort of step missed our check against measurements. Against 3 measured activation energies of hydrides' and HCl's sticking on Si(001) and Ge(001), with zero-point terms added and the lowest of our mechanisms for each, r²SCAN+rVV10 was off by 0.33 eV on average (98% of their mean size), and too low in each. On the same structures the error was 0.26 eV (77%) in HSE06-D3(BJ), 0.21 eV (62%) in rev-vdW-DF2, 0.19 eV (57%) in RPBE. An apparent activation energy of sticking is only a rough measure of the saddle's energy from the gas. RPBE has no dispersion term, so can put a state that dispersion binds, as it does a large adsorbed molecule, far too high. The methods' agreement is therefore also counted without it."], "members": [{"member": "at the two atoms of one dimer (bare Ge and bare Ge)", "r²SCAN+rVV10": -1.91, "HSE06-D3(BJ)": -2.07, "rev-vdW-DF2": -1.54, "RPBE": -0.8}, {"member": "at the two atoms of one dimer (bare Si and bare Ge)", "note": "Its own record lists a doubt.", "r²SCAN+rVV10": -2.24, "HSE06-D3(BJ)": -2.37, "rev-vdW-DF2": -1.92, "RPBE": -1.22}, {"member": "at the two atoms of one dimer (bare Si and bare Si)", "r²SCAN+rVV10": -2.47, "HSE06-D3(BJ)": -2.63, "rev-vdW-DF2": -2.22, "RPBE": -1.5}], "agreement": {"margin": 0.03, "all methods but RPBE": {"on_each_member's_sign": {"agree": 3, "disagree": 0}, "on_each_pair's_order": {"agree": 3, "disagree": 0}}, "all methods": {"on_each_member's_sign": {"agree": 3, "disagree": 0}, "on_each_pair's_order": {"agree": 3, "disagree": 0}}, "HSE06-D3(BJ) against r²SCAN+rVV10": {"on_each_member's_sign": {"agree": 3, "disagree": 0}, "on_each_pair's_order": {"agree": 3, "disagree": 0}, "mean_difference": -0.15, "mean_absolute_difference_as_percent_of_the_mean_size": 6.8, "mean_absolute_difference_in_changes_between_members_as_percent_of_their_mean_size": 5.4}, "rev-vdW-DF2 against r²SCAN+rVV10": {"on_each_member's_sign": {"agree": 3, "disagree": 0}, "on_each_pair's_order": {"agree": 3, "disagree": 0}, "mean_difference": 0.313, "mean_absolute_difference_as_percent_of_the_mean_size": 14.2, "mean_absolute_difference_in_changes_between_members_as_percent_of_their_mean_size": 21.4}, "RPBE against r²SCAN+rVV10": {"on_each_member's_sign": {"agree": 3, "disagree": 0}, "on_each_pair's_order": {"agree": 3, "disagree": 0}, "mean_difference": 1.03, "mean_absolute_difference_as_percent_of_the_mean_size": 46.8, "mean_absolute_difference_in_changes_between_members_as_percent_of_their_mean_size": 25.0}}}]}